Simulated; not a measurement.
{"formula": "RhPt5Sn2", "space_group": "Pbam", "property": "relaxed structure and formation energy", "method": {"name": "r²SCAN", "program": "our DFT code", "known_error": "On alloys and other crystals with few anions or none in our tests, it missed measured formation enthalpies by 0.05 eV per atom and volumes by 1.5% on average. Its competing phases and elements may have used any of our builds. Put on one zero, their energies agreed within 0.13 meV per atom in nine of ten, but about one magnetic run in fifty ended in another state."}, "notes": ["A learned potential took the relaxation's first steps, and DFT finished it. No distortion of lower symmetry was looked for, except any that an order of spins or orbitals brings, so the crystal may be unstable against one.", "The values with spin–orbit coupling rest on a further run, with no atom moved. All the others leave it out. In our tests on six compounds, our DFT code and VASP differed by 0.01 eV per atom on average in the coupling's effect on the formation energy.", "The hull is built from a list of measured and predicted phases of these elements, in the same method. Most of those were relaxed by a learned potential and then loosely by DFT, which in a few left the potential's cell as it was.", "In our tests the cohesive energies of 22 transition metals missed by 0.4 eV per atom on average, and a compound carries its elements' errors in proportion.", "The states at the Fermi level are averaged over about 0.1 eV.", "A label such as Pt1 counts that element's sites, in the structure's order.", "The formation energy is relative to fcc Rh, fcc Pt and grey Sn.", "Our list of phases has no other structure of this formula, so none was compared.", "r²SCAN puts grey tin, the reference for Sn, about 0.1 eV per atom too far below white tin, the metal (against the real difference in Mehl et al., arXiv:2010.07168). So a metal's formation energy can be about 0.1 eV too high for each Sn atom, as our fit to measured intermetallics also finds, with a wide scatter. That changes its energy above the hull only where elemental Sn is a competing phase."], "values": {"formation_energy_eV_per_atom": -0.394, "energy_above_hull_meV_per_atom": 0, "cohesive_energy_eV_per_atom": 5.44, "band_gap_eV": 0.0, "states_at_fermi_level_per_eV_per_atom": 0.53, "unenhanced_sommerfeld_coefficient_mJ_per_K2_per_mol_of_atoms": 1.25, "density_g_per_cm3": 17.0, "volume_Å3_per_atom": 16.07, "magnetic_order": "none", "formation_energy_with_spin_orbit_eV_per_atom": -0.362, "band_gap_with_spin_orbit_eV": 0.0, "states_at_fermi_level_with_spin_orbit_per_eV_per_atom": 0.48, "dimensions_of_bonding": 3, "is_polar": false, "nearest_neighbours_Å": {"Rh–Sn": 2.78, "Pt–Sn": 2.8, "Pt–Pt": 2.82}, "neighbours": {"Rh": "4 Sn at 2.78 Å and 8 Pt (6 at 2.84 and 2 at 2.85 Å) [cuboctahedron]", "Pt1": "6 Pt (4 at 2.82 and 2 at 2.83 Å), 4 Sn at 2.84 Å and 2 Rh at 2.84 Å [cuboctahedron]", "Pt2": "7 Pt (2 at 2.82, 3 at 2.83 and 2 at 2.84 Å), 4 Sn (2 at 2.84 and 2 at 2.86 Å) and 1 Rh at 2.85 Å [cuboctahedron]", "Pt3": "4 Sn at 2.80 to 2.88 Å, 6 Pt (4 at 2.82 and 2 at 2.83 Å) and 2 Rh at 2.84 Å [cuboctahedron]", "Sn": "2 Rh at 2.78 Å and 10 Pt at 2.80 to 2.88 Å [cuboctahedron]"}, "shortest_distances_of_other_pairs_Å": {"Sn–Sn": 3.88, "Rh–Rh": 3.99}, "lowest_mixture_of_other_formulas": [{"formula": "Pt3Sn", "space_group": "Pm-3m", "share_of_atoms": 0.5, "formation_energy_eV_per_atom": -0.393, "structure_is_from": "the Materials Project"}, {"formula": "Pt2RhSn", "space_group": "P4/mmm", "share_of_atoms": 0.5, "formation_energy_eV_per_atom": -0.384, "structure_is_from": "OQMD"}], "energy_above_that_mixture_meV_per_atom": -5}, "structure": {"cell": {"a": 5.678, "b": 11.357, "c": 3.986}, "sites": [["Rh", "2a", 0, 0, 0], ["Pt", "2c", 0, 0.5, 0], ["Pt", "4g", 0.0065, 0.2505, 0], ["Pt", "4h", 0.2469, 0.6256, 0.5], ["Sn", "4h", 0.2402, 0.8787, 0.5]], "relaxed_in": "r²SCAN", "before_relaxation": {"source": "a calculated one from the Open Quantum Materials Database", "space_group": "Pbam", "cell": {"a": 5.727, "b": 11.45, "c": 4.02}, "sites": [["Rh", "2a", 0, 0, 0], ["Pt", "2c", 0, 0.5, 0], ["Pt", "4g", 0.0077, 0.2506, 0], ["Pt", "4h", 0.2454, 0.626, 0.5], ["Sn", "4h", 0.2394, 0.8787, 0.5]]}}, "notes_on_the_results": {"notes": ["The relaxed crystal is itself among the listed phases, one from OQMD.", "No lower state came from starting with parallel or opposed spins."]}, "run_times": {"relaxation_and_ground_state": ["The learned potential PET-MAD, first guess at the structure, which DFT may not use (16 atoms): 12 s on 4 vCPUs (Intel Xeon).", "Our DFT code, r²SCAN single point, 4 runs (16 atoms): from 25 s (144 k-points, light settings) to 36 s (32 k-points, spin-polarised) on 4 vCPUs (Intel Xeon), summing to 1.9 min.", "Our DFT code, r²SCAN single point, 9 runs: from 10 s (16 atoms, 150 k-points, spin-polarised, light settings) to 52 s (32 atoms, 81 k-points, spin-polarised, light settings) on 16 vCPUs, summing to 3.5 min.", "Our DFT code, r²SCAN relaxation (16 atoms, 160 k-points, 5 steps): 13 s on 16 vCPUs (AMD EPYC).", "Our DFT code, r²SCAN single point with band energies (16 atoms, 180 k-points, bands at 153 k-points): 18 s on 16 vCPUs (AMD EPYC).", "Our DFT code, r²SCAN single point with density of states (16 atoms, 72 k-points, 576-point k-mesh for the density of states): 14 s on 16 vCPUs (AMD EPYC).", "Our DFT code, r²SCAN+SOC single point with density of states (16 atoms, 72 k-points, 576-point k-mesh for the density of states): 47 s on 16 vCPUs (AMD EPYC).", "Together these used 89 vCPU-minutes."]}}